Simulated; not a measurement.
{"step": "SiH(CH3)3* → Si(CH3)3* + H*", "covered_by": "Si*, 8 in the cell, or 7.8 a nm²", "face": "Ir(111)", "about": "Part of a network of reactions for the thermal atomic layer deposition of Ir on itself. The slab was cut from the crystal at rev-vdW-DF2's lattice (a = 3.859 Å), and is 11.1 Å thick, with its lowest 67% of atoms held. In rev-vdW-DF2's tests of this slab with Cl, CO and an adatom, a finer k-mesh than the energies' moved an energy of adsorption by up to 0.02 eV (1.0%), a wider cell (where the site was the same) by 0.05 eV (2.3%), and more held layers by 0.06 eV (2.9%), where the percentages are of those energies' mean size.", "method": "Plane-wave PAW DFT in our DFT code. rev-vdW-DF2 made the structures and vibrations, from starts that learned potentials proposed, and r²SCAN+rVV10, optB88-vdW and RPBE are single points on those structures. optB88-vdW is close kin to rev-vdW-DF2, so their agreement shows little. RPBE has no dispersion, so it binds large fragments too weakly, to the slab and to each other. A star marks what is adsorbed. Energies are electronic, with no zero-point energy unless they say so. PET-MAD ran with D3 dispersion. The slab is Ir96, with its lowest 64 atoms held, in a cell of 1.03 nm² by 30 Å, with a dipole correction. Its k-mesh is 2×2 shifted for structures and 3×3 shifted for energies, which are extrapolated from a Gaussian smearing of 0.2 eV. Each energy had a search for lower electronic states. rev-vdW-DF2's also tested for a magnet, and the other methods have spin only where it found one. In a bond or a structure the slab's atoms are marked (s) and the layer's (l), and z is from the slab's highest atom under the layer alone. Atoms count as bonded within 1.22 times the sum of their covalent radii plus 0.1 Å, and hollows of different stacking aren't told apart. Wavenumbers are with the slab held still, so by the reduced mass the stretch of a bond to one of its atoms is too low, by up to about half where that atom is much the lighter. The layer is held still too, so the stretch of a heavy atom's bond to one of its light atoms can be several times too low. The layer serves as the surface. Its atoms stay near their places in the lowest arrangement found in which all touch the slab, and none of the slab's moves by over about 1.8 Å. Each energy is taken against that layer alone. Whatever the equation names is added to the whole layer. Whether such a layer would form, or last at a process's temperature, isn't tested here. Each reactant and product is at its lowest found, in a cell of its own with the whole layer. But SiH(CH3)3* was sought by landing the free molecule, so a lower form may lie behind a barrier. A path may pass through such a form, and the values still count from the given one.", "the_layer_alone_in_rev-vdW-DF2": {"copies_by_their_bonds": {"Si to 3 Ir": 8}, "contacts_of_bonding_length_between_copies": {"Si–Si": 8}}, "search": "The learned potential PET-MAD began 18 scans and 40 guesses with the bonds half made, and refined the lowest. DFT tried 3 of its lowest paths, and a lower one may exist. Moves between sites are taken to be faster than the step.", "known_errors": ["Against 15 barriers of small molecules on Ru, Rh, Ir and NiAl, derived from measurements (three are those of functionals that match molecular beams, one of them RPBE), the mean absolute error was 0.41 eV (46% of the mean size) in rev-vdW-DF2, 0.50 (55%) in r²SCAN+rVV10, 0.35 (39%) in optB88-vdW and 0.16 (18%) in RPBE. On average rev-vdW-DF2 put the 7 from the gas 0.56 eV (77%) too low, the 5 splittings on the surface 0.29 eV (31%) too low and the 3 recombinations 0.28 eV (22%) too high. In rev-vdW-DF2, 29 differences between them of over 0.2 eV (0.87 on average) were 58% off, and 86% had the right sign. So rev-vdW-DF2 missed our pass mark (0.2 eV and 25%, with differences under 50% off and 85% right in sign). RPBE met it. Trends between faces are barely tested. No measured case had a halogen, a precursor or a large ligand, or was on Mo or a silicide.", "That check is of clean faces. Among spectators only two values were checked, water's binding among O on Ru and CO's barrier to burning among O on Rh (with 0.44 of a layer, against the measured 0.5), and the mean absolute error was 0.18 eV (20% of the mean size) in rev-vdW-DF2, 0.33 (37%) in r²SCAN+rVV10, 0.18 (21%) in optB88-vdW and 0.27 (30%) in RPBE. These are too few for a pass.", "A lower arrangement may exist. A fragment that is no step's reactant has seldom had such a start.", "Of 161 random states and tops on covered faces, a search twice as long from another seed found one lower by over 0.1 eV for 29 (18%), by 1.12 eV at most, and only a higher one for 25. It found one for 1 of the 2 that had none.", "In 14 random cases with no spin in the narrower cells, VASP's r²SCAN+rVV10 gave the saddles' heights over their two ends within 0.008 eV of this program's on average (1.0% of their mean size), and 0.04 eV at worst."], "outcome": "The top is a saddle that was converged on DFT's forces, with a negative curvature along its mode. DFT relaxations from its two sides gave the structures before and after it. Those could stop at 0.05 eV/Å, so either may be a shelf and no true minimum.", "top_above_the_reactants_eV": {"covered": {"rev-vdW-DF2": 0.29, "r²SCAN+rVV10": 0.17, "optB88-vdW": 0.37, "RPBE": 0.36, "range": "0.20 eV, 67% of their mean size (0.20 eV without RPBE)"}}, "top_above_the_free_molecule_eV": {"covered": {"rev-vdW-DF2": -0.11, "r²SCAN+rVV10": -0.26, "optB88-vdW": -0.13, "RPBE": 0.58, "range": "0.84 eV, 311% of their mean size (0.15 eV without RPBE)", "signs": "differ, but only by RPBE's"}}, "rates": {"about": "By transition-state theory, at kT/h over the highest in free energy of the top and the two sides, with no tunnelling, diffusion or count of equivalent paths. Where two fragments meet, a constant is per site, and is to be multiplied by both coverages. The adsorbate's atoms vibrate harmonically on a rigid slab, with imaginary modes and those under 50 cm⁻¹ raised to that, which understates the entropy of what is loosely bound. They leave out the layer's own vibrations and the entropy of its arrangements. The products apart have no energy here, so no rise to them is counted.", "°C": [200, 300, 400], "forward": {"rev-vdW-DF2_zero_point_change_to_the_top_eV": -0.07, "rev-vdW-DF2_prefactor_over_the_top_at_300_°C_per_s": "3.7e+11", "log10_rate_constant_per_s": {"rev-vdW-DF2": [9.2, 9.6, 9.9], "r²SCAN+rVV10": [10.5, 10.7, 10.8], "optB88-vdW": [8.3, 8.9, 9.3], "RPBE": [8.4, 9.0, 9.4], "range": [2.2, 1.8, 1.5], "range_without_RPBE": [2.2, 1.8, 1.5]}}, "from_the_gas": {"about": "Of an ideal gas that is trapped at every collision, and then either leaves or takes this step, on 15 sites a nm².", "collisions_per_site_and_s_at_10_Pa": [9400.0, 8500.0, 7900.0], "log10_chance_per_collision": {"rev-vdW-DF2": [-2.4, -2.5, -2.6], "r²SCAN+rVV10": [-0.9, -1.3, -1.5], "optB88-vdW": [-2.2, -2.4, -2.4], "RPBE": [-9.8, -8.6, -7.8], "range": [8.9, 7.3, 6.3], "range_without_RPBE": [1.5, 1.2, 1.1]}}}, "in_rev-vdW-DF2": {"apart": {"SiH(CH3)3*": "no bond to the slab", "H*": "H to 1 Si"}, "along_the_path": {"before": {"eV_against_the_top_on_the_structures_mesh": -0.29, "parting_Si5–H6_Å": 1.51, "bonded": "no bond to the slab"}, "top": {"eV_against_the_top_on_the_structures_mesh": 0.0, "parting_Si5–H6_Å": 1.67, "bonded": "H to 1 Si"}, "after": {"eV_against_the_top_on_the_structures_mesh": -1.37, "parting_Si5–H6_Å": 3.36, "bonded": "Si to 1 Si; H to 1 Si"}}, "at_the_top": {"bonds_to_the_slab_Å": {"H6–Si(l)": [1.76]}, "own_bonds_Å": {"C1–Si5": 1.87, "Si5–H6": 1.67, "Si5–C7": 1.88, "Si5–C11": 1.88}, "bader_charge_e": -0.04, "bader_charges_e": {"C1": -0.73, "Si5": 2.56, "C7": -0.7, "C11": -0.73}, "work_function_eV": {"the_layer_alone": 5.23, "with_it": 4.37}, "wavenumbers_cm-1": "170i 43 48 74 105 136 152 177 185 202 214 227 383 594 632 669 675 700 725 773 824 836 847 1228 1234 1244 1318 1387 1393 1397 1403 1406 1414 2915 2933 2935 2983 3003 3007 3015 3019 3025", "structure_Å": "C1 0.00 0.00 5.12; H2 0.01 0.01 6.22; H3 0.17 1.02 4.75; H4 -1.00 -0.32 4.79; Si5 1.31 -1.19 4.49; H6 0.63 -1.89 3.14; C7 1.23 -2.83 5.42; H8 1.50 -2.67 6.47; H9 1.93 -3.56 4.99; H10 0.22 -3.26 5.37; C11 3.07 -0.55 4.60; H12 3.40 -0.60 5.66; H13 3.18 0.49 4.25; H14 3.76 -1.18 4.01; Si(l) -0.19 -2.60 1.75"}}, "notes": ["SiH(CH3)3* is taken as it lands from the gas, with no full bond from its Si to the slab. A form with one may be much lower, and may be the one in which it lands on another face.", "The clean face's top is no saddle.", "In RPBE the reactant lies above the free molecule at this structure, so barriers and rates from that state mean little there."], "doubts": ["Some of these results are doubtful; see the notes after them."], "notes_on_the_results": {"doubts": ["On PET-MAD 38 of 112 starts of SiH(CH3)3* on the clean face broke up, so it may split as it lands. Its state is only the lowest that stayed whole."]}, "run_times": ["a search for a fragment's layers with the learned potential PET-MAD (114 atoms): 1,962 s on 16 vCPUs (AMD EPYC).", "anneals by molecular dynamics, and relaxations with a learned potential, and not DFT (104 atoms): 110 s on one shared H100.", "relaxations with a learned potential, and not DFT (104 atoms): 1 s on one shared H100.", "rev-vdW-DF2 relaxation of a slab in our DFT code, 4 runs (104 atoms): 64 to 109 s each on 16 vCPUs (AMD EPYC).", "rev-vdW-DF2 single point on a slab in our DFT code, with a search for lower electronic states, 4 runs (104 to 118 atoms): 35 to 1,713 s each on 16 vCPUs (AMD EPYC, Intel Xeon).", "a search for a fragment's poses with the learned potential PET-MAD (118 atoms): 1,010 s on 16 vCPUs (AMD EPYC).", "a search for a step's saddles with the learned potential PET-MAD (118 atoms): 2,142 s on 16 vCPUs (AMD EPYC).", "rev-vdW-DF2 search for a saddle and its ends in our DFT code, with the learned potential PET-MAD choosing the steps (118 atoms): 1,762 s on 16 vCPUs (AMD EPYC).", "r²SCAN+rVV10 single point on a slab in our DFT code, with a search for lower electronic states, 2 runs (104 to 118 atoms): 284 to 300 s each on 16 vCPUs (AMD EPYC).", "optB88-vdW single point on a slab in our DFT code, with a search for lower electronic states, 2 runs (104 to 118 atoms): 68 to 219 s each on 16 vCPUs (AMD EPYC, Intel Xeon).", "RPBE single point on a slab in our DFT code, with a search for lower electronic states, 2 runs (104 to 118 atoms): 51 to 229 s each on 16 vCPUs (AMD EPYC, Intel Xeon).", "rev-vdW-DF2 force constants of an adsorbate by finite differences in our DFT code, 3 runs (118 atoms): 752 to 1,433 s each on 16 vCPUs (AMD EPYC, Intel Xeon)."]}